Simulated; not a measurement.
{"formula": "BaPtAsO6", "space_group": "P312", "property": "electronic permittivity and Born charges", "method": {"name": "HSE06 perturbation theory, with the ions held, on the structure from r²SCAN, in its magnetic order and averaged over that order's domains", "program": "dft", "known_error": "In our tests of HSE06 on 15 magnetic insulators, beside four in which it gave no value or didn't finish, the electronic permittivity was typically 6% from the measured one, and no crystal's mean error was much over 10%, except in two compounds of Eu, whose values were 20 and 51% too high, but no tested crystal had a moment on a 4d or 5d metal."}, "notes": ["HSE06, or a U, can also open a gap in a crystal that is really a metal, and an insulator's response then doesn't apply to it.", "The indices and the reflectance, at normal incidence, hold well below the gap and above the vibrations, and the polarisability is by Clausius and Mossotti's relation. A single permittivity is a mean over directions, and the single index and the reflectance follow from the mean electronic permittivity. The principal indices are listed lowest first, and the birefringence is their spread.", "Tensors have x along a and y in the plane of a and b, and a Born tensor is that of the atom at its site's listed position, with a row for each direction of the field.", "The structure's stability wasn't tested in HSE06.", "The remaining notes are on the crystal's structure and ground state.", "Without a U, r²SCAN can turn an insulating oxide or halide with moments into a metal.", "r²SCAN can give a metal moments that are too large, or that the real one lacks, and can choose the wrong order."], "caution": "Some of these results are doubtful; see the notes after them.", "structure": {"cell": {"a": 5.089, "c": 5.825}, "sites": [["Ba", "1a", 0, 0, 0], ["Pt", "1d", "1/3", "2/3", 0.5], ["As", "1f", "2/3", "1/3", 0.5], ["O", "6l", 0.3887, 0.0195, 0.6814]], "relaxed_in": "r²SCAN", "starting_structure": "a calculated one from the Alexandria database"}, "values": {"electronic_permittivity": 4.93, "refractive_index": 2.22, "principal_refractive_indices": [1.834, 2.389, 2.389], "birefringence": 0.555, "reflectance_below_the_gap": 0.143, "electronic_polarisability_Å3_per_formula_unit": 17.7, "electronic_permittivity_tensor": [[5.71, 0, 0], [0, 5.71, 0], [0, 0, 3.36]], "born_charges_e": [{"site": "Ba", "mean": 3.02, "tensor": [[2.45, 0, 0], [0, 2.45, 0], [0, 0, 4.15]]}, {"site": "Pt", "mean": 3.47, "tensor": [[4.3, 0, 0], [0, 4.3, 0], [0, 0, 1.83]]}, {"site": "As", "mean": 4.79, "tensor": [[6.53, 0, 0], [0, 6.53, 0], [0, 0, 1.3]]}, {"site": "O", "mean": -1.88, "tensor": [[-1.57, 0.53, 0.44], [0.17, -2.86, -0.41], [0.5, -0.19, -1.21]]}]}, "ground_state": {"method": "r²SCAN", "program": "dft", "energy_above_hull_meV_per_atom": 75, "magnetic_order": "ferromagnetic", "kind_of_order_is_decided_in_this_method": false}, "notes_on_the_results": {"notes": ["The crystal has no gap in r²SCAN, and a separate run found one of 0.94 eV in HSE06. That gap is without spin–orbit coupling, which could narrow or close it.", "Where the gap without exact exchange is narrow or closed, as it is here, HSE06's electronic permittivity can be far off.", "The remaining notes are on the crystal's structure and ground state.", "The magnetic order is undecided, since the lowest states are too close to rank with confidence.", "A distortion to a lower symmetry strains the crystal by up to 1.5% and shifts atoms by up to 0.04 Å, which is averaged out in the structure that is given."]}, "run_times": {"this_property": ["HSE06 single point (9 atoms, 60 k-points, spin-polarised): 28 s on 16 vCPUs (AMD EPYC).", "HSE06 DFPT permittivity and Born charges with their ground state (9 atoms, 60 k-points, further k-points of its own for the field's response, spin-polarised): 5.7 min on 32 vCPUs (AMD EPYC).", "Together these used 3.2 vCPU-hours."]}}